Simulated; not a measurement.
{"title": "A matched pair for the selective deposition of HfO₂: HfCp(OMe)₃, with aniline as the inhibitor, on W(110) and on Si₃N₄", "precursor": "HfCp(OMe)₃ [(cyclopentadienyl)trimethoxohafnium]", "inhibitor": "aniline", "co-reactant": "H₂O [water]", "series": ["Selective deposition: each precursor, after aniline, on two surfaces. The first is bare W(110), and the second is amorphous Si₃N₄ with 4.3 NH₂ and 4.3 NH per nm²", "Selective deposition: HfCp(OMe)₃ [(cyclopentadienyl)trimethoxohafnium], after each inhibitor, on two surfaces. The first is bare W(110), and the second is amorphous Si₃N₄ with 4.3 NH₂ and 4.3 NH per nm²"], "method": "Plane-wave PAW DFT, on periodic slabs. Learned potentials quenched any glass and proposed the poses and paths, and r²SCAN+rVV10 refined the lowest, so it gives the structures, bond lengths and charges. The other functionals' energies are single points on those structures, with hybrids only where the slab has a gap. A lower pose or path may exist, and only a few sorts of first reaction were searched. On a layer those were up to three sorts at what is left of the surface, and one attack on the inhibitor.", "known_errors": "Such calculations failed our test of whether they predict a measured selectivity. A kinetic rule, which we fixed beforehand, turned their energies into a call of growth on one surface, on the other, or with no selectivity. It was right for 22 of 50 published cases (44%), where always saying “no selectivity” is right for 25. Of the 25 selective cases it got 6 and had 3 backwards, and it called 9 of the other 25 selective. Where all the functionals agreed it was right for 19 of 38. On 24 further cases it got 11, as does that same guess. This tests the slabs, the energies and that rule together, and says nothing of any one energy's accuracy. The simpler comparisons of rates that are given here weren't tested themselves, and neither they nor the methods' agreement should be read as a forecast of whether or where a film grows. Each surface is one small, ideal patch, which is taken to stay as it is. A rate is that of the most reactive site that was found, however scarce, so a face with few such sites can seem as reactive as one with many. Steps, grain boundaries, dirt, later reactions, the precursor's decomposition in the gas and the growth of nuclei are left out, so a ratio of first steps' rates isn't a film's selectivity. This method's transition states missed our check against measurements: r²SCAN+rVV10 put 18 of 19, mostly of small molecules on silicon and metals, lower against the gas than experiments do, and was off by 0.38 eV on average (76% of their mean size, or 3.7 decades in a rate at 250 °C), and rev-vdW-DF2 by 0.30 eV (59%). A second check judged r²SCAN+rVV10's mean errors by pass marks that we fixed beforehand. Its measurements are mostly of small molecules, and its desorptions mostly of weakly bound ones, near 200 K. The 55 free-energy barriers to desorption from metals were 22% off, mostly too high, which passes, but is no better than guessing one value for all (rev-vdW-DF2 was 30% off, mostly too low, and misses). Without Au and Ag r²SCAN+rVV10's error is 32%, which would miss. The 31 on bare oxides and graphite were 18% off, which passes (rev-vdW-DF2 was 29% off, and misses). The 20 prefactors of desorption were 1.5 decades off, mostly too high, which only just passes, but is no better than guessing one value for all. The 16 free-energy barriers to a first reaction on metals were 26% off, mostly too low, which misses (rev-vdW-DF2 was 26% off, mostly too low, and misses). The 14 free-energy barriers to a layer's decomposition on metals were 51% off, mostly too high, which misses, and is no better than guessing one value for all (rev-vdW-DF2 was 50% off, and misses). The worst was four times too high, in a perfect layer that left its fragments no free site, and 3 more layers gave no value. The 10 chances that a precursor reacts at a collision were 4.2 decades off, too high in 8, which misses, and is no better than guessing one value for all (rev-vdW-DF2 was 4.0 decades off, too high in 8, and misses). About half of those references are our estimates from the dose that saturates a face, whereas the calculation is for its best site. The 12 chances that H₂ or CH₄ reacts at a collision with a metal were 1.6 decades off, too high in 12, which passes (rev-vdW-DF2 was 1.0 decades off, too high in 10, and passes). The 43 full layers' densities were 27% off, which misses. On metals the outcome was right for 42 of 43 molecules that react on heating, and 18 of 27 that leave whole, which misses. Another 5 of its slowest cases hadn't ended. No rate was checked for a precursor of Mo, Ru or Hf, on a native oxide, or for any precursor on a layer. The Si₃N₄ slab isn't in its lowest form. The values here count from the slab as it was prepared, unless they say otherwise.", "definitions": "Energies are electronic ones, in eV, with no zero-point term. A binding energy, a top and a reaction energy count from the surface and the molecule apart, and are negative where they lie lower. A reaction's top is its highest saddle, or what stands in for one, and its products may lie higher still. Its barrier is that top above the whole molecule's bound state, as it's given. No barrier was searched between that state and the gas or a path's start, so the desorption barrier is taken as the binding's size. A reaction's values are those of the site where its path was followed, and its product may lie lower at another. A table of the fastest reaction's rates takes each method's own fastest at each temperature. But on a layer each reaction's way in from the gas was followed too, and gives the top where it's the harder step. A layer's loss counts from the intact layer, with any co-reactant apart. It's that of one of the better-held molecules, so a weaker one may go sooner, and the last ones later. A method that has no value for it is given r²SCAN+rVV10's in the fates. Those and the uptakes are a freshly dosed layer's, before any co-reactant. A star marks what is bound to the surface, and ·H a molecule or ligand that has taken up a hydrogen.", "rates": {"about": "Rates are by transition-state theory, from each named method's energies on r²SCAN+rVV10's structures, with a value for each temperature. The spread is the range of the methods' logarithms. rev-vdW-DF2 and optB88-vdW are close kin, so their agreement shows little. Gases are ideal, with their translation, rigid rotation, symmetry number and spin. Calculated vibrations are r²SCAN+rVV10's harmonic ones, of the whole molecule and of the surface's light atoms that it engages. A small imaginary one counts as real, and any under 50 cm⁻¹ is raised to that. Estimated vibrations come from a rule of ours, which turns a gas's rigid motions into soft vibrations and is fitted to calculated ones, so their prefactors are only typical ones. On 919 calculated states, most of them outside that fit, it misses the free energy's thermal part by 12% on average (about 13-fold in a rate at 280 °C), and by far more with bulky ligands, so it's shifted to match a like calculated state where there is one. For a bulky precursor that is bonded or reacting on an insulator's layer, that shift instead comes from fits of ours to how tightly its structure is held, made on about 4,000 calculated states. With each face left out in turn, they miss those states' thermal part by 5% on average (about threefold in a rate at 250 °C). They're less sure in the most crowded states, and at a top that is no saddle. On a conductor's layer the same fits are used, and are less sure, since they were made on insulators. They're corrected there by half of their mean miss on the clean face, for that precursor or else for others. Every site is taken to cover 0.2 nm², to match the calculated one, to ignore its neighbours and to trap each molecule that strikes it while it's empty. Desorption follows from that by detailed balance. “At once” marks a constant over kT/h, about 10¹³ s⁻¹, where this theory fails and no spread is given. A reaction's rate is how fast an unreacted site is converted for good, if that were its only reaction. A product can fall back until its by-product leaves, or until a further step uses it up, which is assumed to take a second. Only the time that a site spends unreacted is counted, so a rate can exceed that step's. A reaction with no barrier, whose product lies below the bound molecule, is taken straight from the gas, with no wait as that molecule, so its rate is an upper limit. A layer's group that leaves as a molecule counts as lost only once it's in the gas. An H atom that splits off an arriving molecule on a metal is assumed not to return. The rate includes the wait for a molecule, so it can't exceed the collisions, and methods that all reach that limit may still differ on the barrier. Tunnelling, other conformers and a weakly bound molecule's free gliding are left out, so the spread isn't the whole error. These are single steps on an ideal face, and not rates of growth.", "celsius": [150, 250, 350], "pressures_Pa": {"precursor": 10, "inhibitor": 100, "co-reactant": 100}}, "surfaces": {"W(110)": {"is": "bare W(110)", "work_function_eV": {"r²SCAN+rVV10": 4.99}}, "Si₃N₄": {"is": "amorphous Si₃N₄ with 4.3 NH₂ and 4.3 NH per nm²", "note": "This is one patch of 1.2 nm² of one glass, whose sites differ from each other and from other patches'. Its top has tetrahedra that share an edge, which may be unusually reactive.", "slab's_band_edges_from_the_vacuum_eV": {"r²SCAN+rVV10": {"highest_filled": -4.53, "lowest_empty": -0.76}, "HSE06-D3(BJ)": {"highest_filled": -5.15, "lowest_empty": -0.75}}}}, "precursor_on_the_clean_surfaces": {"W(110)": {"cell": "1.13 nm², 64 atoms before the gas, 3×3 k-points and 540 eV", "whole_molecule": {"held_by": "4 bonds between its Hf and the face's W and 3 bonds between its O and the face's W", "shortest_distances_Å": {"its Hf to the face's W": 2.79, "its O to the face's W": 2.05}, "its_most_stretched_bond": "Hf–O, by 14%", "bader_charge_of_the_bound_molecule_e": -0.52, "binding_energy_eV": {"r²SCAN+rVV10": -3.86, "rev-vdW-DF2": -3.3, "optB88-vdW": -3.37, "spread": "0.56 eV (15%)"}, "vibrations": "calculated", "desorption": {"log10_prefactor_per_second_at_250_C": 23.2, "log10_rate_constant_per_second": {"r²SCAN+rVV10": [-21.8, -13.2, -7.4], "rev-vdW-DF2": [-15.2, -7.9, -2.9], "optB88-vdW": [-16.0, -8.5, -3.5], "spread": [6.6, 5.3, 4.5]}}}, "fastest_reaction_by_r²SCAN+rVV10_at_250_C": {"equation": "HfCp(OMe)₃ → HfC₈H₁₂O₃* + H* + H*, in which further bonds part too", "sort": "scission of one of its C–H bonds", "lengths_at_its_top_Å": {"C–H, parting": 1.32}, "bader_charge_of_the_gas's_atoms_at_its_end_e": -2.83, "barrier_eV": {"r²SCAN+rVV10": 0.56, "rev-vdW-DF2": 0.63, "optB88-vdW": 0.94, "spread": "0.38 eV (68%)"}, "top_eV": {"r²SCAN+rVV10": -3.29, "rev-vdW-DF2": -2.67, "optB88-vdW": -2.44, "spread": "0.85 eV (26%)"}, "reaction_energy_eV": {"r²SCAN+rVV10": -6.22, "rev-vdW-DF2": -5.36, "optB88-vdW": -5.14, "spread": "1.08 eV (17%)"}, "vibrations": "calculated and estimated", "log10_prefactor_per_second_at_250_C": 11.9, "notes_on_the_results": {"doubts": ["Bonds other than its own changed too, and the energies include that."]}}, "log10_rate_of_the_fastest_reaction_per_site_per_second": {"r²SCAN+rVV10": [4.1, 4.1, 4.1], "rev-vdW-DF2": [4.1, 4.1, 4.1], "optB88-vdW": [3.8, 4.1, 4.1], "spread": [0.3, 0.0, 0.0]}, "other_reactions": [{"equation": "HfCp(OMe)₃ → Hf(C₅H₅)(OMe)₂* + OMe*", "r²SCAN+rVV10": {"top_eV": -3.31, "reaction_energy_eV": -4.01}, "notes_on_the_results": {"doubts": ["At 250 °C its product mostly falls back."]}}, {"equation": "HfCp(OMe)₃ → Hf(OMe)₃* + C₅H₅*", "doubts": ["Some of these results are doubtful; see the notes after them."], "r²SCAN+rVV10": {"reaction_energy_eV": -4.22}, "notes_on_the_results": {"doubts": ["Its reaction energy is that of a lower form of the product, to which no way was calculated."]}}]}, "Si₃N₄": {"cell": "1.16 nm², 105 atoms before the gas, 1×1 k-points and 540 eV", "whole_molecule": {"held_by": "1 bond between its O and the face's Si, 1 bond between its Hf and the face's N and 2 hydrogen bonds between its O and the face's H", "shortest_distances_Å": {"its O to the face's Si": 1.86, "its Hf to the face's N": 2.36, "its O to the face's H": 2.13}, "its_most_stretched_bond": "Hf–O, by 12%", "bader_charge_of_the_bound_molecule_e": -0.14, "binding_energy_eV": {"r²SCAN+rVV10": -1.32, "rev-vdW-DF2": -1.03, "optB88-vdW": -1.31, "HSE06-D3(BJ)": -1.36, "ωB97M-V": -1.46, "spread": "0.43 eV (33%)"}, "vibrations": "calculated", "desorption": {"log10_prefactor_per_second_at_250_C": 22.6, "log10_rate_constant_per_second": {"r²SCAN+rVV10": [8.5, 11.2, 13.0], "rev-vdW-DF2": [11.9, "at once", "at once"], "optB88-vdW": [8.5, 11.2, 13.0], "HSE06-D3(BJ)": [8.0, 10.8, 12.7], "ωB97M-V": [6.7, 9.8, 11.8], "spread": [5.2, null, null]}}}, "fastest_reaction_by_r²SCAN+rVV10_at_250_C": {"equation": "N–H* + HfCp(OMe)₃ → N–Hf(C₅H₅)(OMe)₂* + MeOH", "sort": "exchange of its OMe with the face's N–H", "lengths_at_its_top_Å": {"N–H, parting": 1.42, "H–O, forming": 1.11, "Hf–N, forming": 2.26}, "barrier_eV": {"r²SCAN+rVV10": 0.7, "rev-vdW-DF2": 0.65, "optB88-vdW": 0.69, "HSE06-D3(BJ)": 0.72, "ωB97M-V": 0.85, "spread": "0.20 eV (29%)"}, "top_eV": {"r²SCAN+rVV10": -0.62, "rev-vdW-DF2": -0.38, "optB88-vdW": -0.62, "HSE06-D3(BJ)": -0.64, "ωB97M-V": -0.61, "spread": "0.26 eV (42%)"}, "reaction_energy_with_the_by_product_in_the_gas_eV": {"r²SCAN+rVV10": -0.13, "rev-vdW-DF2": 0.02, "optB88-vdW": -0.14, "HSE06-D3(BJ)": -0.31, "ωB97M-V": -0.23, "spread": "0.33 eV (254%)"}, "desorption_barrier_of_the_by_product_eV": {"r²SCAN+rVV10": 0.5, "rev-vdW-DF2": 0.4, "optB88-vdW": 0.5, "HSE06-D3(BJ)": 0.35, "ωB97M-V": 0.43, "spread": "0.15 eV (30%)"}, "vibrations": "calculated", "log10_prefactor_per_second_at_250_C": 13.3}, "log10_rate_of_the_fastest_reaction_per_site_per_second": {"r²SCAN+rVV10": [0.8, 0.2, -0.5], "rev-vdW-DF2": [-1.3, -1.9, -2.4], "optB88-vdW": [0.9, 0.3, -0.5], "HSE06-D3(BJ)": [2.1, 0.7, -0.3], "ωB97M-V": [1.6, 0.4, -0.5], "spread": [3.4, 2.6, 2.1]}, "other_reactions": [{"equation": "N–H* + HfCp(OMe)₃ → N–Hf(OMe)₃* + CpH", "r²SCAN+rVV10": {"top_eV": -0.01, "reaction_energy_with_the_by_product_in_the_gas_eV": -0.33}}]}}, "inhibitor_on_the_clean_surfaces": {"W(110)": {"cell": "1.13 nm², 64 atoms before the gas, 3×3 k-points and 510 eV", "whole_molecule": {"held_by": "10 bonds between its C and the face's W and 1 bond between its N and the face's W", "shortest_distances_Å": {"its C to the face's W": 2.19, "its N to the face's W": 2.28}, "its_most_stretched_bond": "C–C, by 6%", "bader_charge_of_the_bound_molecule_e": -1.12, "binding_energy_eV": {"r²SCAN+rVV10": -3.68, "rev-vdW-DF2": -3.2, "optB88-vdW": -2.91, "spread": "0.77 eV (21%)"}, "vibrations": "calculated", "desorption": {"log10_prefactor_per_second_at_250_C": 19.5, "log10_rate_constant_per_second": {"r²SCAN+rVV10": [-24.6, -16.1, -10.4], "rev-vdW-DF2": [-18.8, -11.5, -6.5], "optB88-vdW": [-15.3, -8.7, -4.2], "spread": [9.3, 7.4, 6.2]}}}, "fastest_reaction_by_r²SCAN+rVV10_at_250_C": {"equation": "aniline → NHPh* + H*, by N–H scission", "doubts": ["Some of these results are doubtful; see the notes after them."], "sort": "scission of its N–H bond", "lengths_at_its_top_Å": {"N–H, parting": 1.38}, "bader_charge_of_the_gas's_atoms_at_its_end_e": -1.82, "barrier_eV": {"r²SCAN+rVV10": 0.92, "rev-vdW-DF2": 0.89, "optB88-vdW": 0.91, "spread": "0.03 eV (3%)"}, "top_eV": {"r²SCAN+rVV10": -2.77, "rev-vdW-DF2": -2.31, "optB88-vdW": -2.0, "spread": "0.77 eV (28%)"}, "vibrations": "calculated", "log10_prefactor_per_second_at_250_C": 13.5, "notes_on_the_results": {"doubts": ["By r²SCAN+rVV10 at 250 °C its H could return within a second, so its rate holds only if that H is carried off.", "Its reaction energy is that of a lower form of the product, to which no way was calculated."]}}, "log10_rate_of_the_fastest_reaction_per_site_per_second": {"r²SCAN+rVV10": [4.4, 5.3, 5.3], "rev-vdW-DF2": [4.8, 5.3, 5.3], "optB88-vdW": [4.5, 5.3, 5.3], "spread": [0.4, 0.0, 0.0]}, "other_reactions": [{"equation": "aniline → C₆H₆N* + H*, by C–H scission", "r²SCAN+rVV10": {"top_eV": -2.75}}]}, "Si₃N₄": {"cell": "1.16 nm², 105 atoms before the gas, 1×1 k-points and 510 eV", "whole_molecule": {"held_by": "1 hydrogen bond between its H and the face's N", "shortest_distances_Å": {"its H to the face's N": 2.11}, "bader_charge_of_the_bound_molecule_e": -0.02, "binding_energy_eV": {"r²SCAN+rVV10": -0.89, "rev-vdW-DF2": -0.82, "optB88-vdW": -0.97, "HSE06-D3(BJ)": -0.98, "ωB97M-V": -0.91, "spread": "0.16 eV (18%)"}, "vibrations": "calculated", "desorption": {"log10_prefactor_per_second_at_250_C": 17.1, "log10_rate_constant_per_second": {"r²SCAN+rVV10": [7.8, 9.6, 10.8], "rev-vdW-DF2": [8.7, 10.3, 11.4], "optB88-vdW": [6.8, 8.8, 10.1], "HSE06-D3(BJ)": [6.8, 8.8, 10.1], "ωB97M-V": [7.6, 9.4, 10.7], "spread": [1.9, 1.5, 1.3]}}}, "fastest_reaction_by_r²SCAN+rVV10_at_250_C": {"equation": "aniline → NHPh* + H*, by N–H scission, opening one of the face's Si–N bonds", "sort": "scission of its N–H bond", "lengths_at_its_top_Å": {"N–H, parting": 1.36, "N–Si, parting": 1.89, "H–N, forming": 1.26, "N–Si, forming": 2.05}, "bader_charge_of_the_gas's_atoms_at_its_end_e": -0.46, "barrier_eV": {"r²SCAN+rVV10": 1.58, "rev-vdW-DF2": 1.53, "optB88-vdW": 1.59, "HSE06-D3(BJ)": 1.59, "ωB97M-V": 1.71, "spread": "0.18 eV (11%)"}, "top_eV": {"r²SCAN+rVV10": 0.69, "rev-vdW-DF2": 0.71, "optB88-vdW": 0.62, "HSE06-D3(BJ)": 0.61, "ωB97M-V": 0.8, "spread": "0.19 eV (28%)"}, "vibrations": "calculated", "log10_prefactor_per_second_at_250_C": 11.9}, "log10_rate_of_the_fastest_reaction_per_site_per_second": {"r²SCAN+rVV10": [-8.0, -6.9, -7.6], "rev-vdW-DF2": [-8.3, -7.6, -8.0], "optB88-vdW": [-7.1, -6.1, -6.9], "HSE06-D3(BJ)": [-7.1, -6.0, -6.8], "ωB97M-V": [-9.3, -7.6, -7.5], "spread": [2.2, 1.6, 1.2]}, "other_reactions": [{"equation": "NH₂* + aniline → NHPh* + NH₃", "r²SCAN+rVV10": {"top_eV": 0.96, "reaction_energy_with_the_by_product_in_the_gas_eV": -0.27}}]}}, "inhibitor_layers": {"W(110)": {"form": "a layer of C₆H₆N from aniline, held by N–W and C–W bonds (aniline → C₆H₆N* + ½ H₂)", "molecules_in_the_cell": 4, "molecules_per_nm2": 2.7, "height_Å": 3.5, "bonds_to_the_face": {"N–W": {"for_each_molecule": 2.0, "mean_Å": 2.21}, "C–W": {"for_each_molecule": 6.0, "mean_Å": 2.4}}, "share_of_the_face_hidden_from_above": 0.9, "widest_opening_from_above_Å": 1.9, "widest_opening_with_one_missing_Å": 4.2, "energy_of_adding_the_first_eV": {"r²SCAN+rVV10": -3.16, "rev-vdW-DF2": -2.84, "optB88-vdW": -2.62, "spread": "0.54 eV (17%)"}, "loss_by_H₂O": {"equation": "C₆H₆N* + H₂O → aniline + OH*", "doubts": ["Some of these results are doubtful; see the notes after them."], "note": "In r²SCAN+rVV10 its top is crossed far faster than this, and the rate is set by the escape of what leaves.", "vibrations": "calculated", "notes_on_the_results": {"doubts": ["The layer is crowded, in that its weakest molecule gains 1.6 eV less than a lone one in r²SCAN+rVV10. Any one molecule's loss can relieve that, so a fast loss may only thin the layer."]}}}, "Si₃N₄": {"no_layer": "No layer was built, since by r²SCAN+rVV10 the whole molecule leaves within a second even at 100 °C, and no reaction that was found would leave a lasting product within an hour at 1 kPa and up to 400 °C."}}, "precursor_on_a_full_layer": {"W(110)": {"cell": "1.48 nm², with 136 atoms in the slab and its layer, 2×2 k-points and a cutoff of 540 eV", "not_searched": ["The clean face's reaction HfCp(OMe)₃ → Hf(OMe)₃* + C₅H₅* wasn't searched here."], "whole_molecule": {"held_by": "hydrogen bonding of its O to an inhibitor's H", "shortest_distances_Å": {"its O to an inhibitor's H": 2.13}, "height_of_its_Hf_above_the_undisturbed_layer's_highest_heavy_atom_Å": 1.1, "bader_charge_of_the_bound_molecule_e": 0.0, "binding_energy_eV": {"r²SCAN+rVV10": -0.92, "rev-vdW-DF2": -0.76, "optB88-vdW": -1.04, "spread": "0.28 eV (30%)"}, "vibrations": "estimated", "desorption": {"log10_prefactor_per_second_at_250_C": 18.3, "log10_rate_constant_per_second": {"r²SCAN+rVV10": [8.8, 10.6, 11.8], "rev-vdW-DF2": [10.7, 12.2, "at once"], "optB88-vdW": [7.3, 9.4, 10.9], "spread": [3.4, 2.8, null]}}}, "fastest_reaction_by_r²SCAN+rVV10_at_250_C": {"equation": "[C₆H₅N]H* + HfCp(OMe)₃ → [C₆H₅N]Hf(C₅H₅)(OMe)₂* + MeOH, where the inhibitor's group is in square brackets", "sort": "an attack at the inhibitor's own N–H", "lengths_at_its_top_Å": {"N–H, parting": 1.4, "H–O, forming": 1.13, "Hf–N, forming": 2.33}, "barrier_eV": {"r²SCAN+rVV10": 0.93, "rev-vdW-DF2": 1.08, "optB88-vdW": 1.11, "spread": "0.18 eV (19%)"}, "top_eV": {"r²SCAN+rVV10": 0.02, "rev-vdW-DF2": 0.33, "optB88-vdW": 0.08, "spread": "0.31 eV"}, "reaction_energy_with_the_by_product_in_the_gas_eV": {"r²SCAN+rVV10": 0.32, "rev-vdW-DF2": 0.49, "optB88-vdW": 0.28, "spread": "0.21 eV (66%)"}, "desorption_barrier_of_the_by_product_eV": {"r²SCAN+rVV10": 0.56, "rev-vdW-DF2": 0.36, "optB88-vdW": 0.42, "spread": "0.20 eV (36%)"}, "vibrations": "estimated", "log10_prefactor_per_second_at_250_C": 7.9}, "log10_rate_of_the_fastest_reaction_per_site_per_second": {"r²SCAN+rVV10": [-6.2, -6.3, -6.3], "rev-vdW-DF2": [-10.0, -9.3, -8.9], "optB88-vdW": [-6.9, -6.9, -6.8], "spread": [3.8, 3.0, 2.6]}, "other_reactions": [{"equation": "HfCp(OMe)₃ → C₈H₁₃HfO₃* + H*, by C–H scission", "r²SCAN+rVV10": {"top_eV": 0.22, "reaction_energy_eV": -1.15}}]}}, "precursor_on_a_layer_with_one_molecule_missing": {"W(110)": {"cell": "1.48 nm², with 123 atoms in the slab and its layer, 2×2 k-points and a cutoff of 540 eV", "not_searched": ["No further reaction was searched, since in the learned potential the precursor reacts freely with the face itself."], "whole_molecule": {"held_by": "bonding of its C to the face's W and bonding of its H to the face's W", "shortest_distances_Å": {"its C to the face's W": 2.39, "its H to the face's W": 1.96}, "height_of_its_Hf_above_the_undisturbed_layer's_highest_heavy_atom_Å": 2.0, "bader_charge_of_the_bound_molecule_e": -0.7, "binding_energy_eV": {"r²SCAN+rVV10": -1.13, "rev-vdW-DF2": -0.86, "optB88-vdW": -0.92, "spread": "0.27 eV (24%)"}, "vibrations": "estimated", "desorption": {"log10_prefactor_per_second_at_250_C": 22.2, "log10_rate_constant_per_second": {"r²SCAN+rVV10": [9.6, 12.0, "at once"], "rev-vdW-DF2": [12.8, "at once", "at once"], "optB88-vdW": [12.1, "at once", "at once"], "spread": [3.2, null, null]}}}, "fastest_reaction_by_r²SCAN+rVV10_at_250_C": {"equation": "HfCp(OMe)₃ → its products* (C–H parted)", "doubts": ["Some of these results are doubtful; see the notes after them."], "sort": "the reaction of a pose as DFT relaxed it", "reaction_energy_eV": {"r²SCAN+rVV10": -3.25, "rev-vdW-DF2": -2.68, "optB88-vdW": -2.79, "spread": "0.57 eV (18%)"}, "vibrations": "estimated", "notes_on_the_results": {"doubts": ["No barrier was found on the path to its product, so its rate is an upper limit.", "That nothing hinders its way from the gas is the learned potential's finding alone."]}}, "log10_rate_of_the_fastest_reaction_per_site_per_second": {"r²SCAN+rVV10": [4.1, 4.1, 4.1], "rev-vdW-DF2": [4.1, 4.1, 2.9], "optB88-vdW": [4.1, 4.1, 3.6], "spread": [0.0, 0.0, 1.2]}, "other_reactions": [{"doubts": ["Some of these results are doubtful; see the notes after them."], "r²SCAN+rVV10": {"top_eV": -1.28, "reaction_energy_eV": -3.25}, "notes_on_the_results": {"doubts": ["Its top is a constrained structure, and no saddle.", "Its top is a structure with its reacting bonds held near the proposed lengths, since DFT's own scan from there met no smooth crest (a tenth of such scans rose by over 0.2 eV and then fell).", "Other bonds changed too, or an inhibitor was pushed up, and the energies include that."]}}]}}, "comparison": {"about": "These are calculated steps on ideal slabs, and no forecast of whether or where a film grows, even where the methods agree. A rule that we built on such steps called 22 of 50 published cases of selective deposition rightly (44%), where always saying “no selectivity” gets 25. What follows comes from the same states as the rates above. The precursor's uptake is how often an empty site gains it for at least a second. Where the bound molecule stays that long, every collision is assumed to count, less any that a calculated saddle before that state turns back. Otherwise it's the collisions times the chance of its likeliest reaction that leaves its central atom there. It has a range where a product can fall back or carry that atom off, or where the whole molecule, if it ignored its neighbours, would fill most sites but leaves within a second, as the further step that uses that state up takes a second or no time. Where r²SCAN+rVV10 has a by-product leave within that second, its calculated exit is the further step, and gives no range. By our own criterion the inhibitor stays where a lone molecule takes the layer's form within 100 s at 100 Pa, and then can't return to the gas within a second. A form that loses an H to a metal, or an acidic one to a bare metallic nitride's N or a metal's adsorbed O (whose hop to the metal is assumed), stays instead unless it's over 0.2 eV uphill in free energy, with that H adsorbed or gone as H₂ at 0.1 Pa, and always where we lack the H's energy. The layer is then taken to be complete, unless heat removes one of its molecules, or takes one over the top of a scission on a metal (other than a β hydrogen's), within a second, which may only thin it, and the precursor then has no rate. Nor has it where a form that wouldn't last crosses such a top, or loses one of two fragments other than H, sooner than it returns to the gas. Otherwise, where no form stays the surface is taken to be clean, though a few molecules may still break there, and where only another form does, whose layer wasn't calculated, the precursor has no rate. A layer is full by our own cut-off on what a further molecule gains, and a missing molecule's site is as it was before the inhibitor came. Further bonds, cross-links and reactions of a molecule's leftover ligands are left out, and only a few sorts of loss were searched. A form that has given off a by-product is assumed not to return, though on a hydroxylated oxide it might, by taking a neighbouring OH's proton.", "the_inhibitor's_fate": {"W(110)": {"note": "These leave out its decomposition, which has no calculated rate.", "r²SCAN+rVV10": ["stays unless it decomposes", "stays unless it decomposes", "stays unless it decomposes"], "rev-vdW-DF2": ["stays unless it decomposes", "stays unless it decomposes", "stays unless it decomposes"], "optB88-vdW": ["stays unless it decomposes", "stays unless it decomposes", "stays unless it decomposes"]}, "Si₃N₄": {"r²SCAN+rVV10": ["reacts too slowly to stay", "reacts too slowly to stay", "reacts too slowly to stay"], "rev-vdW-DF2": ["reacts too slowly to stay", "reacts too slowly to stay", "reacts too slowly to stay"], "optB88-vdW": ["reacts too slowly to stay", "reacts too slowly to stay", "reacts too slowly to stay"], "HSE06-D3(BJ)": ["reacts too slowly to stay", "reacts too slowly to stay", "reacts too slowly to stay"], "ωB97M-V": ["reacts too slowly to stay", "reacts too slowly to stay", "reacts too slowly to stay"]}}, "log10_of_the_precursor's_uptake_on_W(110)_over_that_on_Si₃N₄": {"without the inhibitor": {"r²SCAN+rVV10": [3.4, 3.9, 4.6], "rev-vdW-DF2": [5.4, 6.0, 6.5], "optB88-vdW": [3.2, 3.8, 4.5], "spread": [2.2, 2.2, 2.0]}}, "at_250_C": {"the inhibitor": "By r²SCAN+rVV10, on W(110) the inhibitor stays unless it decomposes, and on Si₃N₄ it reacts too slowly to stay. On W(110) no rate is given for the layer's loss by heat.", "without the inhibitor": "By r²SCAN+rVV10, on W(110) the precursor binds by 3.9 eV and stays, and is assumed to be taken up at every collision, which is an upper limit, as any barrier on its way in is left out. On Si₃N₄ the precursor is taken up by reacting (N–H* + HfCp(OMe)₃ → N–Hf(C₅H₅)(OMe)₂* + MeOH), at about 10^0 s⁻¹. Its calculated uptake is at least tenfold faster on W(110) by all 3 methods. It's over 1 s⁻¹ on both by r²SCAN+rVV10 and optB88-vdW."}}, "run_times": {"about": "Measured hours of all the calculations that this pair draws on, most of which other records share. A card is a GPU.", "programs": ["dft", "dft", "PET-MAD-S 1.6.0", "simple-dftd3 1.7"], "r²SCAN+rVV10": {"core_hours": 1308.75, "card_hours": 0.08}, "rev-vdW-DF2": {"core_hours": 150.72}, "optB88-vdW": {"core_hours": 214.4}, "HSE06-D3(BJ)": {"core_hours": 24.68, "card_hours": 0.06}, "ωB97M-V": {"core_hours": 32.94, "card_hours": 0.09}, "searches, and other runs": {"core_hours": 570.61, "card_hours": 0.25}}}